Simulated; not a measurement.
{"formula": "Rb3LiCd2F9", "space_group": "P-3m1", "property": "magnetocrystalline anisotropy and orbital moments", "method": {"name": "r²SCAN with spin–orbit coupling, by second variation with a local stand-in for r²SCAN's exchange–correlation kernel in the spins' response", "program": "dft", "known_error": "On 20 ferromagnetic metals in our tests, given their measured structures and orders, it had the measured easy direction for 15 and the anisotropy constant within a factor of two for 10, but another order can reverse its sign."}, "notes": ["These values belong to the calculated collinear order, which may well not be the real one, and another order would have others.", "The finest k-mesh has 1,152 points, with 132 empty bands and a smearing of 0.1 eV.", "An element's sites are numbered as they come in the structure.", "The remaining notes are on the crystal's structure and ground state.", "Without a U, r²SCAN can turn an insulating oxide or halide with moments into a metal.", "r²SCAN can give a metal moments that are too large, or that the real one lacks, and can choose the wrong order."], "caution": "The crystal's structure or ground state is in some doubt; see the notes after the results.", "structure": {"cell": {"a": 6.02, "c": 7.421}, "sites": [["Rb", "1a", 0, 0, 0], ["Rb", "2d", "1/3", "2/3", 0.3456], ["Li", "1b", 0, 0, 0.5], ["Cd", "2d", "1/3", "2/3", 0.8212], ["F", "3e", 0.5, 0, 0], ["F", "6i", 0.1612, 0.8388, 0.6638]], "relaxed_in": "r²SCAN", "starting_structure": "a calculated one from the Alexandria database"}, "values": {"anisotropy_constant_MJ_per_m3": null}, "ground_state": {"method": "r²SCAN", "program": "dft", "energy_above_hull_meV_per_atom": 9, "magnetic_order": "ferromagnetic", "kind_of_order_is_decided_in_this_method": false}, "notes_on_the_results": {"notes": ["None of the figures below is given as a value, since it is an oxide or a halide that comes out as a metal, which is often false and then spoils the anisotropy.", "Spin–orbit coupling is added to the collinear state by second variation. In r²SCAN the spin moments within atomic spheres are Cd 0.11, F1 0.09, F2 0.09 μB. The net spin moment gives μ₀M = 0.05 T.", "The easy axis comes out as c. Spins at right angles to it, along a, cost 0.0003 meV per magnetic atom more, so K = 0.0005 MJ/m³, to within about 0.0001 from the k-points and their smearing.", "Orbital moments within atomic spheres, in second variation, with the spins along c and then along a, and positive where parallel to the atom's spin: Cd 0.015 and 0.015 μB.", "The remaining notes are on the crystal's structure and ground state.", "The magnetic order is undecided, since a rougher run with opposed spins, which are slight within the atomic spheres, ended near or below parallel spins and wasn't followed up.", "The ground state's Fermi level lies about 0.2 eV below a gap of about 5.2 eV, with 1 hole between them for every 15 atoms."]}, "run_times": {"this_property": ["r²SCAN single point with force-theorem magnetic anisotropy, 2 runs (15 atoms, 144 k-points, spin-polarised): 34 s and 53 s (1,152-point k-mesh for the non-self-consistent bands) on 16 vCPUs.", "pymatgen, Ewald sums of magnetic dipoles: 1 s on 4 vCPUs (Intel Xeon).", "Together these used 23 vCPU-minutes."]}}